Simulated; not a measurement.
{"formula": "Pr2TmCuS5", "space_group": "Cmc2_1", "property": "relaxed structure and formation energy", "method": {"name": "r²SCAN", "program": "our DFT code", "known_error": "On compounds of trivalent lanthanides with 4f in the core in our tests, it missed measured volumes by 1.5% and five formation enthalpies by 0.1 eV per atom on average. Its competing phases and elements may have used any of our builds. Put on one zero, their energies agreed within 0.13 meV per atom in nine of ten, but about one magnetic run in fifty ended in another state."}, "notes": ["A learned potential took the relaxation's first steps, and DFT finished it. No distortion of lower symmetry was looked for, except any that an order of spins or orbitals brings, so the crystal may be unstable against one.", "The hull is built from a list of measured and predicted phases of these elements, in the same method. Most of those were relaxed by a learned potential and then loosely by DFT, which in a few left the potential's cell as it was.", "A label such as Pr1 counts that element's sites, in the structure's order.", "Our list of phases has no other structure of this formula, so none was compared.", "Pr and Tm are calculated as trivalent, with their 4f electrons held in the core, so those moments and levels are left out. Their PAW files are pslibrary's, regenerated with an added f projector that was set by agreement with VASP.", "Holding 4f in the core leaves false steps in formation energy from one lanthanide to the next. The energy above the hull mostly cancels these steps. A frozen 4f shell overstates the lanthanides' contraction. In our r²SCAN tests against measured cells, insulators' volumes were typically 2% too large with Pr or Nd and 1 to 2% too small with Dy to Tm, against 0.5% too large with Y, La or Lu. Tm's empty 4f level may really lie below the conduction band, and narrow the gap.", "r²SCAN puts Cu's and Ag's filled d levels too high, so such a compound's gap is typically 0.6 to 1.1 eV too narrow, and can close."], "caution": "Some of these results are doubtful; see the notes after them.", "values": {"formation_energy_eV_per_atom": -2.044, "energy_above_hull_meV_per_atom": 4, "band_gap_eV": 0.49, "gap_is_direct": false, "least_direct_gap_eV": 0.56, "density_g_per_cm3": 5.81, "volume_Å3_per_atom": 21.43, "magnetic_order_without_4f_moments": "none", "dimensions_of_bonding": 3, "is_polar": true, "nearest_neighbours_Å": {"Cu–S": 2.26, "Tm–S": 2.59, "Pr–S": 2.87}, "neighbours": {"Pr1 and Pr2": "8 S at 2.87 to 3.27 Å", "Tm": "6 S at 2.59 to 2.71 Å and 2 Cu at 3.10 Å [TmS₆ octahedron, angles 86 to 96°]", "Cu": "4 S (1 at 2.26, 2 at 2.30 and 1 at 2.50 Å) and 2 Tm at 3.10 Å [CuS₄, with angles of 88, 109, 115 and 117°]", "S1": "2 Cu at 2.30 Å (117° apart), 1 Tm at 2.59 Å and 2 Pr at 3.00 and 3.27 Å", "S2": "2 Tm at 2.71 Å and 3 Pr (2 at 2.96 and 1 at 3.03 Å)", "S3": "1 Cu at 2.50 Å, 2 Tm at 2.69 Å and 3 Pr (2 at 3.07 and 1 at 3.21 Å)", "S4": "1 Tm at 2.70 Å and 4 Pr (2 at 2.98 and 2 at 3.00 Å)", "S5": "1 Cu at 2.26 Å and 4 Pr (2 at 2.87 and 2 at 2.91 Å)"}, "shortest_distances_of_other_pairs_Å": {"Pr–Tm": 3.71, "Pr–Cu": 3.79, "Pr–Pr": 3.92, "Tm–Tm": 3.92, "Cu–Cu": 3.92}, "lowest_mixture_of_other_formulas": [{"formula": "PrTmS3", "space_group": "P2_1/m", "share_of_atoms": 0.556, "formation_energy_eV_per_atom": -2.406, "structure_is_from": "the Materials Project"}, {"formula": "PrCuS2", "space_group": "P2_1/c", "share_of_atoms": 0.444, "formation_energy_eV_per_atom": -1.602, "structure_is_from": "the Materials Project"}], "energy_above_that_mixture_meV_per_atom": 4}, "structure": {"cell": {"a": 3.924, "b": 16.825, "c": 11.685}, "sites": [["Pr", "4a", 0, 0.1091, 0], ["Pr", "4a", 0, 0.1234, 0.3758], ["Tm", "4a", 0, 0.1946, 0.6762], ["Cu", "4a", 0, 0.4428, 0.2326], ["S", "4a", 0, 0.0439, 0.6311], ["S", "4a", 0, 0.2891, 0.018], ["S", "4a", 0, 0.3118, 0.3333], ["S", "4a", 0, 0.3548, 0.6845], ["S", "4a", 0, 0.4988, 0.907]], "relaxed_in": "r²SCAN", "before_relaxation": {"source": "a calculated one from the Alexandria database", "space_group": "Cmc2_1", "cell": {"a": 3.927, "b": 16.875, "c": 11.68}, "sites": [["Pr", "4a", 0, 0.1091, 0], ["Pr", "4a", 0, 0.1232, 0.3763], ["Tm", "4a", 0, 0.1949, 0.6764], ["Cu", "4a", 0, 0.4417, 0.2324], ["S", "4a", 0, 0.0443, 0.6287], ["S", "4a", 0, 0.2887, 0.0171], ["S", "4a", 0, 0.312, 0.335], ["S", "4a", 0, 0.3554, 0.6849], ["S", "4a", 0, 0.4989, 0.9075]]}}, "notes_on_the_results": {"notes": ["With a gap as narrow as this crystal's, r²SCAN can put the wrong valley lowest, as it does in Ge.", "Through its 8 S, Pr1 shares faces with 3 Pr, edges with 3 Pr, 3 Tm and 2 Cu, and corners with 4 Pr, 3 Tm and 2 Cu. Through its 8 S, Pr2 shares faces with 3 Pr and 1 Tm, edges with 3 Pr and 2 Tm, and corners with 4 Pr, 2 Tm and 5 Cu. Through its 6 S, Tm shares a face with 1 Pr, edges with 5 Pr, 2 Tm and 2 Cu, and corners with 5 Pr. Through its 4 S, Cu shares edges with 2 Pr and 2 Tm, and corners with 7 Pr and 2 Cu (Cu–S–Cu 117°).", "The formation energy is relative to double hcp Pr, hcp Tm (taken without spin, though weak 5d moments would lower that metal by about 25 meV per atom in r²SCAN with 4f frozen), fcc Cu and orthorhombic S₈.", "No moments survive from a start with parallel spins.", "The band gap is indirect, from Γ to the zone-boundary point k = (0, 1, 0). The least direct gap lies at a point near k = (0, 0.56, 0). Here k is in the reciprocal axes of the conventional cell."]}, "run_times": {"relaxation_and_ground_state": ["The learned potential PET-OMat, first guess at the structure, which DFT may not use (18 atoms): 9 s on 4 vCPUs (AMD EPYC).", "Our DFT code, r²SCAN single point, 2 runs (18 atoms): 46 s (24 k-points, spin-polarised) and 55 s (120 k-points) on 4 vCPUs (Intel Xeon).", "Our DFT code, r²SCAN single point (18 atoms, 160 k-points): 23 s on 16 vCPUs (Intel Xeon).", "Our DFT code, r²SCAN relaxation (18 atoms, 81 k-points, 6 steps): 26 s on 16 vCPUs (Intel Xeon).", "Our DFT code, r²SCAN single point with band energies, 2 runs (18 atoms, 81 k-points): 19 s (bands at 15 k-points) and 60 s (bands at 99 k-points) on 16 vCPUs (Intel Xeon).", "Together these used 41 vCPU-minutes."]}}